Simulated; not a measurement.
{"formula": "PbS", "space_group": "Fm-3m", "property": "relaxed structure and ground state", "method": {"name": "revPBE", "program": "dft", "in_general": "The crystal is relaxed with density functional theory in a plane-wave PAW code, using revPBE, a GGA functional, with spin. DFT starts from a learned potential's guess (PET-MAD or PET-OMat) where that lies near the starting structure, and from the starting structure too where the guess goes far. A few collinear magnetic orders are tried wherever a moment survives, and the relaxation keeps the starting symmetry unless such an order lowers it. All this is at 0 K, for perfectly ordered crystals, without zero-point energy, spin–orbit coupling, a Hubbard U or long-range dispersion forces.", "caveats": ["Spin–orbit coupling, which is left out, may narrow or close this gap. In our tests on 186 insulators with lead, pooled over methods from PBE and r²SCAN to hybrids and G₀W₀, it took 0.3 eV off the gap in the median, and up to 1.4."]}, "structure": {"cell": {"a": 6.062}, "sites": [["Pb", "4a", 0, 0, 0], ["S", "4b", 0.5, 0.5, 0.5]], "relaxed_in": "revPBE", "starting_structure": "a measured one from the Crystallography Open Database", "before_relaxation": {"space_group": "Fm-3m", "cell": {"a": 5.93}, "sites": [["Pb", "4a", 0, 0, 0], ["S", "4b", 0.5, 0.5, 0.5]]}}, "values": {"volume_Å3_per_atom": 27.84, "density_g_per_cm3": 7.14, "formation_energy_eV_per_atom": -0.51, "band_gap_eV": 0.65, "least_direct_gap_eV": 0.65, "magnetic_order": "none"}, "measured": ["Measured at 250 K: a = 5.930 Å (Noda et al., Acta Crystallographica C, 1987; COD 9013402). The relaxed volume is 6.8% larger."], "notes_on_the_results": {"notes": ["Relaxed PbS: space group Fm-3m, 2 atoms in the primitive cell, 27.84 Å³ per atom, 7.14 g/cm³", "Neighbours: Pb has 6 S at 3.03 Å [PbS₆ octahedron]. S has 6 Pb at 3.03 Å.", "Formation energy: −0.510 eV per atom, from fcc Pb (space group Fm-3m) and orthorhombic S₈ (space group Fddd).", "Magnetism: no moments survive from a start with parallel spins.", "Band gap (revPBE): 0.65 eV, direct, at L. Spin–orbit coupling, which is left out, may narrow or close this gap. In our tests on 186 insulators with lead, pooled over methods from PBE and r²SCAN to hybrids and G₀W₀, it took 0.3 eV off the gap in the median, and up to 1.4."]}, "run_times": {"this_calculation": ["revPBE single point (2 atoms, 6×6×6 k-mesh, spin-polarised): 2 s on 4 vCPUs (Intel Xeon).", "revPBE relaxation, 2 runs (2 atoms): 2 s (9×9×9 k-mesh, 4 steps) and 4 s (7×7×7 k-mesh, 5 steps) on 4 vCPUs (Intel Xeon).", "revPBE single point with band energies, 2 runs (2 atoms, 7×7×7 k-mesh): 1 s (bands at 17 k-points) and 3 s (bands at 84 k-points) on 4 vCPUs (Intel Xeon).", "Together these used 48 vCPU-seconds."]}}